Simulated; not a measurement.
{"formula": "Sc4Pd3Pt2", "space_group": "C2/m", "property": "relaxed structure and formation energy", "method": {"name": "r²SCAN", "program": "our DFT code", "known_error": "On alloys and other crystals with few anions or none in our tests, it missed measured formation enthalpies by 0.05 eV per atom and volumes by 1.5% on average. Its competing phases and elements may have used any of our builds. Put on one zero, their energies agreed within 0.13 meV per atom in nine of ten, but about one magnetic run in fifty ended in another state."}, "notes": ["A learned potential took the relaxation's first steps, and DFT finished it. No distortion of lower symmetry was looked for, except any that an order of spins or orbitals brings, so the crystal may be unstable against one.", "The values with spin–orbit coupling rest on a further run, with no atom moved. All the others leave it out. In our tests on six compounds, our DFT code and VASP differed by 0.01 eV per atom on average in the coupling's effect on the formation energy.", "The hull is built from a list of measured and predicted phases of these elements, in the same method. Most of those were relaxed by a learned potential and then loosely by DFT, which in a few left the potential's cell as it was.", "In our tests the cohesive energies of 22 transition metals missed by 0.4 eV per atom on average, and a compound carries its elements' errors in proportion.", "The states at the Fermi level are averaged over about 0.1 eV.", "A label such as Sc1 counts that element's sites, in the structure's order.", "The formation energy is relative to hcp Sc (ferromagnetic in r²SCAN, unlike the real metal; the moments lower that metal by about 40 meV per Sc atom), fcc Pd (ferromagnetic in r²SCAN, unlike the real metal; the moments lower that metal by about 10 meV per Pd atom) and fcc Pt.", "Our list of phases has no other structure of this formula, so none was compared."], "values": {"formation_energy_eV_per_atom": -1.028, "energy_above_hull_meV_per_atom": 72, "cohesive_energy_eV_per_atom": 5.45, "band_gap_eV": 0.0, "states_at_fermi_level_per_eV_per_atom": 0.51, "unenhanced_sommerfeld_coefficient_mJ_per_K2_per_mol_of_atoms": 1.21, "density_g_per_cm3": 9.47, "volume_Å3_per_atom": 17.33, "magnetic_order": "none", "formation_energy_with_spin_orbit_eV_per_atom": -1.016, "band_gap_with_spin_orbit_eV": 0.0, "states_at_fermi_level_with_spin_orbit_per_eV_per_atom": 0.5, "dimensions_of_bonding": 3, "is_polar": false, "nearest_neighbours_Å": {"Sc–Pd": 2.64, "Sc–Pt": 2.73}, "neighbours": {"Sc1": "6 Pd at 2.64 to 3.00 Å, 3 Pt (2 at 2.79 and 1 at 2.99 Å) and 4 Sc (1 at 2.97, 2 at 3.18 and 1 at 3.43 Å)", "Sc2": "4 Pt (2 at 2.73, 1 at 2.81 and 1 at 2.89 Å), 4 Pd (2 at 2.78, 1 at 2.83 and 1 at 2.93 Å) and 6 Sc at 3.18 to 3.50 Å", "Pd1": "8 Sc (4 at 2.78, 2 at 2.89 and 2 at 2.93 Å) and 4 Pt at 3.12 Å", "Pd2": "6 Sc at 2.64 to 3.00 Å, 3 Pd (1 at 2.73 and 2 at 2.91 Å) and 3 Pt (1 at 3.05 and 2 at 3.11 Å) [cuboctahedron]", "Pt": "7 Sc at 2.73 to 2.99 Å and 5 Pd (1 at 3.05, 2 at 3.11 and 2 at 3.12 Å)"}, "lowest_mixture_of_other_formulas": [{"formula": "Sc2PdPt", "space_group": "Fm-3m", "share_of_atoms": 0.593, "formation_energy_eV_per_atom": -1.134, "structure_is_from": "the Materials Project"}, {"formula": "Sc2Pd5", "space_group": "Pnma", "share_of_atoms": 0.259, "formation_energy_eV_per_atom": -0.899, "structure_is_by_analogy": true}, {"formula": "ScPt", "space_group": "Cmcm", "share_of_atoms": 0.148, "formation_energy_eV_per_atom": -1.32, "structure_is_from": "OQMD"}], "energy_above_that_mixture_meV_per_atom": 72}, "structure": {"cell": {"a": 8.407, "b": 4.315, "c": 8.67, "beta": 97.32}, "sites": [["Sc", "4i", 0.0324, 0, 0.3357], ["Sc", "4i", 0.3429, 0, 0.114], ["Pd", "2a", 0, 0, 0], ["Pd", "4i", 0.3416, 0, 0.4405], ["Pt", "4i", 0.3158, 0, 0.788]], "relaxed_in": "r²SCAN", "before_relaxation": {"source": "a calculated one from the Alexandria database", "space_group": "C2/m", "cell": {"a": 8.454, "b": 4.347, "c": 8.708, "beta": 97.32}, "sites": [["Sc", "4i", 0.0307, 0, 0.3352], ["Sc", "4i", 0.3423, 0, 0.1138], ["Pd", "2a", 0, 0, 0], ["Pd", "4i", 0.3414, 0, 0.44], ["Pt", "4i", 0.3162, 0, 0.7876]]}}, "notes_on_the_results": {"notes": ["The ScPt in the mixture lies 15 meV per atom below a measured form, which is in space group Pm-3m (COD 1523662).", "No lower state came from starting with parallel or opposed spins."]}, "run_times": {"relaxation_and_ground_state": ["The learned potential PET-MAD, first guess at the structure, which DFT may not use (9 atoms): 11 s on 4 vCPUs (AMD EPYC).", "Our DFT code, r²SCAN single point, 3 runs (9 atoms): from 8 s to 20 s (both of those: 240 k-points, light settings) on 4 vCPUs (AMD EPYC), summing to 48 s.", "Our DFT code, r²SCAN single point, 9 runs: from 9 s (9 atoms, 240 k-points, spin-polarised, light settings) to 29 s (18 atoms, 120 k-points, spin-polarised, light settings) on 16 vCPUs, summing to 2.6 min.", "Our DFT code, r²SCAN relaxation (9 atoms, 288 k-points, 6 steps): 9 s on 16 vCPUs (AMD EPYC).", "Our DFT code, r²SCAN single point with band energies (9 atoms, 300 k-points, bands at 368 k-points): 15 s on 16 vCPUs (AMD EPYC).", "Our DFT code, r²SCAN single point with density of states (9 atoms, 144 k-points, 1,152-point k-mesh for the density of states): 12 s on 16 vCPUs (Intel Xeon).", "Our DFT code, r²SCAN+SOC single point with density of states (9 atoms, 144 k-points, 1,152-point k-mesh for the density of states): 51 s on 16 vCPUs (Intel Xeon).", "Together these used 68 vCPU-minutes."]}}